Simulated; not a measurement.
{"formula": "CdInSbSe", "space_group": "R3m", "property": "lattice thermal conductivity", "of": {"temperature_K": 600}, "method": {"name": "the phonons' Boltzmann equation with three-phonon, four-phonon and isotope scattering, and wave-like tunnelling between branches, on forces from r²SCAN+rVV10", "program": "The DFT code, phono3py 4.13 and FourPhonon 1.3, with our own scripts for the force constants", "known_error": "In our test of r²SCAN near 300 K on 7 crystals with such strongly damped phonons, it was typically a factor of 1.4 from the measured value, and mostly too low."}, "notes": ["The crystal is taken as perfectly ordered, and any mixing of its elements on one kind of site, as in a solid solution, would usually lower the conductivity, and greatly if their masses differ widely.", "The conductivity is a mean over directions, for the perfect lattice as it is at 0 K, whether or not that survives to this temperature.", "The force constants were fitted to the forces in 150 randomly displaced supercells, without the long-range forces of Born charges, for which the crystal's gap in r²SCAN+rVV10 is too narrow.", "The strongest bonds set the cubic forces' share, which says little of a loosely held atom.", "The carriers' medians are weighted by the heat that each mode carries, and that of the free path needn't be the product of the other two. These medians follow whichever modes still carry the heat, so more scattering can raise them.", "Branches are counted from the lowest at each wavevector.", "The phonons' mesh has 3,249 wavevectors, and a listed mode's share of the heat is that of all its equivalent wavevectors together. The modes nearest Γ also stand for the longer waves that the mesh misses, so their shares, and those of the lowest frequencies, depend on the mesh. The four-phonon rates are sampled at random, so the lifetime and share of a mode that is scattered mostly that way can be far off.", "Tunnelling between branches is in the conductivity, and is left out of the shares of the heat and of the medians.", "The grains' walls are taken to scatter every phonon. The values by axis within one grain have the bulk crystal's tunnelling.", "Wavevectors q are in the reciprocal axes of the conventional cell.", "The values leave out spin–orbit coupling.", "The remaining notes are on the crystal's structure and ground state.", "With spin–orbit coupling a gap in r²SCAN+rVV10 is usually too narrow, so it needn't be nearer the real one than the gap without."], "caution": "Some of these results are doubtful; see the notes after them.", "structure": {"cell": {"a": 4.493, "c": 21.742}, "sites": [["Cd", "3a", 0, 0, 0], ["In", "3a", 0, 0, 0.506], ["Sb", "3a", 0, 0, 0.1282], ["Se", "3a", 0, 0, 0.6278]], "relaxed_in": "r²SCAN+rVV10", "starting_structure": "a guess, made by putting other elements into a structure that a learned potential had relaxed, and scaling its cell"}, "values": {"conductivity_W_per_m_K": 2.5, "conductivity_by_axis_W_per_m_K": {"a": 2.5, "b": 2.5, "c": 2.4}, "isotopically_pure_conductivity_W_per_m_K": 2.5, "conductivity_in_100_nm_grains_W_per_m_K": 1.6, "conductivity_by_axis_within_one_100_nm_grain_W_per_m_K": {"a": 1.6, "b": 1.6, "c": 1.4}, "frequency_below_which_heat_is_carried_in_100_nm_grains_cm-1": {"50%": 36, "90%": 76}, "percent_of_heat_by_the_lowest_three_branches_in_100_nm_grains": 64, "lattice_thermal_diffusivity_mm2_per_s": 1.9, "isochoric_heat_capacity_MJ_per_m3_K": 1.3, "heat_carriers": {"median_free_path_nm": 44, "median_speed_km_per_s": 1.8, "median_lifetime_ps": 24, "percent_of_heat_capacity_that_carries_half_the_heat": 1.1}, "frequency_below_which_heat_is_carried_cm-1": {"50%": 28, "90%": 63}, "percent_of_heat_by_frequency_cm-1": {"0 to 10": 14, "10 to 20": 22, "20 to 30": 20, "30 to 40": 17, "40 to 50": 9, "50 to 60": 7, "60 to 70": 3, "70 to 80": 2, "80 to 90": 1, "over 90": 4}, "percent_of_heat_by_branch": {"1": 29, "2": 32, "3": 14, "4": 6, "5": 15, "6": 2, "7 to 12": 1}, "modes_that_carry_the_most_heat": [{"branch": 2, "at": "q = (1/19, 0, 0)", "equivalent_wavevectors": 6, "frequency_cm-1": 9, "speed_km_per_s": 1.9, "lifetime_ps": 420, "percent_of_heat": 6.6}, {"branch": 1, "at": "q = (1/19, 0, 0)", "equivalent_wavevectors": 6, "frequency_cm-1": 7, "speed_km_per_s": 1.8, "lifetime_ps": 290, "percent_of_heat": 3.8}, {"branch": 3, "at": "q = (1/19, 0, 0)", "equivalent_wavevectors": 6, "frequency_cm-1": 17, "speed_km_per_s": 3.7, "lifetime_ps": 57, "percent_of_heat": 3.3}, {"branch": 2, "at": "q = (0, 1/19, 1/3)", "equivalent_wavevectors": 6, "frequency_cm-1": 13, "speed_km_per_s": 2.0, "lifetime_ps": 120, "percent_of_heat": 2.0}, {"branch": 1, "at": "q = (1/19, 0, 1/3)", "equivalent_wavevectors": 6, "frequency_cm-1": 13, "speed_km_per_s": 1.9, "lifetime_ps": 130, "percent_of_heat": 2.0}, {"branch": 2, "at": "q = (1/19, 0, 1/3)", "equivalent_wavevectors": 6, "frequency_cm-1": 14, "speed_km_per_s": 1.9, "lifetime_ps": 120, "percent_of_heat": 1.9}, {"branch": 3, "at": "q = (0, 0, 1/3)", "equivalent_wavevectors": 2, "frequency_cm-1": 19, "speed_km_per_s": 3.6, "lifetime_ps": 75, "percent_of_heat": 1.9}, {"branch": 3, "at": "q = (1/19, 0, 1/3)", "equivalent_wavevectors": 6, "frequency_cm-1": 23, "speed_km_per_s": 3.4, "lifetime_ps": 30, "percent_of_heat": 1.4}], "heat_capacity_weighted_anharmonic_linewidth_percent_of_frequency": 5.6, "that_linewidth_without_four_phonon_scattering_percent": 3.7, "cubic_forces_at_classical_thermal_displacements_percent_of_harmonic": 30, "four_phonon_percent_of_heat_carrying_phonons_scattering": 37, "tunnelling_percent_of_conductivity": 4}, "ground_state": {"method": "r²SCAN+rVV10", "program": "dft", "energy_above_hull_meV_per_atom": 35, "magnetic_order": "none"}, "notes_on_the_results": {"notes": ["The conductivity would be 72% higher without four-phonon scattering, and 1% lower in the relaxation-time approximation.", "Our own correction for the longest sound waves, which phono3py's mesh samples poorly, gives 11% of the conductivity.", "Tunnelling isn't calculated again for the mean values without four-phonon scattering, with one isotope of each element and in grains, but is held at 0.10 W/(m K).", "By the fitted force constants, the lowest optical mode at Γ is 31 cm⁻¹, moving the atoms mostly perpendicular to c, with 38% of its kinetic energy on Cd, 22% on In, 22% on Sb and 18% on Se; and the lowest mode of the waves that double the cell, at q = (0, 0, 3/2), is 25 cm⁻¹, moving the atoms mostly perpendicular to c, with 41% of its kinetic energy on In, 40% on Sb and 12% on Cd. Under 40 cm⁻¹ the fit can be off by tens of cm⁻¹, and can hide a weak instability.", "At 600 K its phonons are strongly damped. Heat then also shifts their frequencies, which is left out, and can change the value by a third or more.", "A separate calculation of its harmonic spectrum, by frozen waves, found no imaginary mode at its own wavevectors.", "The remaining notes are on the crystal's structure and ground state.", "In r²SCAN+rVV10, a gap as narrow as this crystal's is often half the real one, or less."]}, "run_times": {"this_property": ["Drawing of randomly displaced supercells: 1 s on 4 vCPUs (AMD EPYC).", "r²SCAN+rVV10 single point, 154 runs: from 7 s (16 atoms, 36 k-points) to 74 s (32 atoms, 60 k-points) on 16 vCPUs (AMD EPYC), summing to 58 min.", "phono3py and FourPhonon, phonon Boltzmann transport with three-phonon scattering and randomly sampled four-phonon processes, after a fit of force constants to given forces (4 atoms, 3,249 three-phonon q-points): 2.2 min on 16 vCPUs (Intel Xeon).", "Together these used 16 vCPU-hours."]}}